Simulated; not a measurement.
{"material": "amorphous AlN", "defect": "interstitial Li", "method": "These results are calculated by density functional theory, in the hybrid HSE06 unless a key names another functional. The film is modelled by 6 periodic cells, with no surface, which were chosen from 12 for a low energy and a wide gap. First the learned potential PET-MAD-S 1.6 quenched them from the melt at about 100 K/ps, with springs to keep hot anions from pairing. r²SCAN then aged each by keeping whichever of over 100 local disturbances lowered it, and r²SCAN+rVV10 relaxed it to zero stress. Plain r²SCAN then relaxed its atoms once more. Each site is a random hollow of a cell. The film only relaxes about the defect, and isn't melted or annealed with it, so an impurity that was there during growth may be bonded otherwise. The search can move the defect by a bond or more, and to another place at each charge. Our plane-wave PAW DFT code relaxed each charge at fixed volume and spin, first in r²SCAN (500 eV) from distorted starts and from the neighbouring charges' structures, and then in HSE06 (450 eV) from the best of those, at the k-point (¼, ¼, ¼), with Γ too for the band edges. Spin–orbit coupling and zero-point motion are left out. Charged cells have Kumagai and Oba's correction, and vertical levels that of Gake et al., both in our own code, with the film's dielectric constants from perturbation theory in r²SCAN, at Γ in one to three of its cells.", "known_error": "In our tests, mostly on vacancies, H and main-group guests in oxides and nitrides, a site's thermodynamic level in HSE06 moved by 0.05 eV in VASP at the same structures (root mean square), by 0.2 in a cell four times as large, and by 0.2 with 60% more starts, which moved a mean of six sites by 0.1. Most hardly moved, and a few by 1 eV or more. Those starts moved HSE06's vertical levels by 0.4 eV, and formation energies in both HSE06 and r²SCAN by 0.2, apart from two sites in Si₃N₄. Where we compared them, HSE06's gaps of such cells lay from about 1.5 eV under measured ones (SiO₂ and AlN) to about 1 over (Nb₂O₅), so whether a level near an edge is in a real film's gap isn't settled.", "check_against_measurements": "We found no measured level of an identified defect in an amorphous nitride. In HSE06, eleven vertical levels in amorphous oxides were 0.9 eV from measured absorption, photoemission and detrapping energies (root mean square), which misses our bar of 0.6, though an absorption also has the attraction that these leave out. The error in a change was 1.2 eV, against 2.1 for predicting none. HSE06's thermodynamic levels in two silicate glasses failed against redox potentials in melts: under 80% of pairs were in order, and changes were worse than predicting none. A melt compensates each charge and these cells don't, and the errors follow the defect's charge, by about 1 eV for each unit.", "definitions": "A level is the Fermi level at which two relaxed charges are equal in energy, whatever barrier lies between them. A vertical level keeps the atoms of its first charge, and has no attraction between electron and hole. Each method's edges are its own highest filled and lowest empty levels of the same cell with nothing added. They can be tail states, and they and the film's own traps can lie on the miscoordinated atoms that a fast quench leaves. U is the level at which a charge gains an electron less that at which it loses one. It is given only at sites where every carrier is on or beside the defect, and the spin on the Li changes in both steps with no bond between anions made or broken, so its mean needn't be the difference of the mean levels. A carrier counts as spread if under about half of it lies in a sphere of 15 atoms' volume. So small a cell can't hold a shallow, hydrogen-like state. A state with no unpaired electron is spin-restricted. Each method has its own state of each charge, which is the lowest that it found, except that one with a spread carrier has to be 0.7 eV lower to count, and one with a carrier trapped elsewhere 0.5 eV. Charges that weren't tried can be lower, as the film itself can trap further carriers. A bond is any contact within 0.45 Å of the covalent radii's sum that no third atom bridges at over 80°. Formation energies have the Fermi level at the method's own valence edge, and exchange atoms with bcc Li. They leave out what the glass itself gained, where undoing the defect shows a gain. If the Li held all the change, its formal valence would be the charge. An atom's spin or share is that in its Voronoi cell.", "charges_tried": ["+1", "0"], "site": "6 of 6", "place_angstrom": [8.94, 2.98, 6.0], "the_host_cells_atoms_by_number_of_bonds_in_r2scan": {"Al": {"4": 51, "5": 3}, "N": {"3": 1, "4": 49, "5": 4}}, "structure_before_relaxing_made_from_the_r2scan_host": {"lattice_angstrom": [[10.345, -0.01, -0.03], [-0.01, 10.449, 0.136], [-0.03, 0.136, 10.866]], "positions_angstrom": {"Al1": [2.64, 5.75, 8.43], "Al2": [3.62, 6.28, 2.15], "Al3": [2.04, 7.48, 6.22], "Al4": [5.3, 8.12, 1.53], "Al5": [7.94, 7.96, 10.66], "Al6": [5.84, 3.14, 5.08], "Al7": [6.92, 2.48, 2.46], "Al8": [7.65, 4.36, 9.12], "Al9": [6.53, 1.86, 7.75], "Al10": [9.34, 6.82, 5.36], "Al11": [10.36, 9.59, 3.05], "Al12": [4.44, 0.67, 1.73], "Al13": [5.62, 0.11, 3.79], "Al14": [2.45, 4.37, 10.92], "Al15": [2.85, 9.92, 7.93], "Al16": [1.67, 7.42, 3.79], "Al17": [7.8, 7.5, 7.73], "Al18": [8.33, 1.03, 4.96], "Al19": [0.64, 2.03, 5.98], "Al20": [1.8, 2.66, 8.92], "Al21": [5.23, 5.73, 10.55], "Al22": [6.14, 2.59, 10.86], "Al23": [9.36, 6.73, 2.47], "Al24": [0.4, 8.05, 8.86], "Al25": [0.54, 1.56, 3.34], "Al26": [3.15, 2.39, 3.88], "Al27": [5.68, 9.65, 6.61], "Al28": [4.69, 4.04, 8.49], "Al29": [10.06, 10.11, 10.99], "Al30": [8.53, 9.84, 7.49], "Al31": [0.27, 9.4, 5.95], "Al32": [2.78, 9.32, 10.89], "Al33": [9.11, 4.09, 4.35], "Al34": [3.48, 5.15, 5.01], "Al35": [10.17, 5.59, 10.41], "Al36": [7.68, 0.61, 10.3], "Al37": [5.56, 6.44, 7.21], "Al38": [9.65, 2.34, 0.02], "Al39": [3.6, 1.76, 6.74], "Al40": [4.8, 7.65, 4.52], "Al41": [7.97, 4.5, 6.61], "Al42": [4.19, 0.7, 9.64], "Al43": [6.62, 5.7, 3.8], "Al44": [1.18, 4.6, 2.5], "Al45": [5.08, 8.02, 9.23], "Al46": [2.92, 10.09, 4.82], "Al47": [0.63, 4.9, 7.14], "Al48": [1.4, 7.38, 0.96], "Al49": [4.95, 3.97, 2.18], "Al50": [7.71, 8.61, 4.57], "Al51": [1.81, 1.55, 1.06], "Al52": [8.36, 4.76, 1.29], "Al53": [7.67, 10.29, 2.05], "Al54": [9.46, 1.95, 8.0], "N55": [5.98, 4.13, 9.87], "N56": [0.46, 7.91, 2.46], "N57": [3.27, 7.87, 1.24], "N58": [9.7, 2.33, 4.52], "N59": [6.03, 7.5, 10.78], "N60": [3.22, 0.49, 0.4], "N61": [3.07, 8.22, 4.76], "N62": [5.84, 9.87, 2.08], "N63": [0.7, 6.13, 8.79], "N64": [7.28, 4.28, 4.94], "N65": [0.55, 7.65, 5.19], "N66": [1.05, 10.38, 4.45], "N67": [7.84, 1.72, 0.98], "N68": [8.13, 6.94, 3.87], "N69": [2.37, 2.3, 5.52], "N70": [3.87, 0.68, 3.49], "N71": [0.99, 8.83, 10.5], "N72": [4.44, 6.21, 8.76], "N73": [2.98, 4.07, 9.14], "N74": [9.6, 5.1, 5.93], "N75": [1.31, 5.5, 0.75], "N76": [8.6, 8.37, 6.25], "N77": [0.31, 0.53, 1.61], "N78": [4.03, 4.94, 0.94], "N79": [1.45, 8.81, 7.45], "N80": [6.04, 1.22, 9.56], "N81": [8.82, 8.44, 8.93], "N82": [5.07, 6.1, 5.5], "N83": [7.96, 3.04, 7.82], "N84": [8.89, 6.48, 0.65], "N85": [5.23, 2.29, 1.53], "N86": [1.81, 2.74, 2.59], "N87": [3.94, 10.38, 6.47], "N88": [1.17, 2.86, 10.68], "N89": [6.04, 8.19, 7.69], "N90": [8.58, 10.01, 3.69], "N91": [6.69, 1.64, 4.13], "N92": [2.9, 1.29, 8.42], "N93": [3.86, 9.33, 9.39], "N94": [2.34, 5.64, 6.58], "N95": [5.27, 6.83, 2.89], "N96": [7.3, 5.74, 7.82], "N97": [5.13, 2.9, 6.97], "N98": [8.31, 9.46, 0.56], "N99": [9.69, 4.82, 2.73], "N100": [4.41, 3.75, 4.01], "N101": [9.81, 0.56, 6.61], "N102": [7.1, 0.41, 6.77], "N103": [9.38, 1.06, 9.64], "N104": [6.82, 4.38, 2.23], "N105": [5.96, 9.05, 4.88], "N106": [8.92, 4.17, 10.49], "N107": [0.53, 3.06, 7.61], "N108": [2.39, 5.72, 3.46], "Li109": [8.94, 2.98, 6.0]}}, "gap_in_hse06_ev": 3.47, "gap_in_r2scan_ev": 2.75, "levels": [{"charges": "+1/0", "above_valence_edge_in_hse06_ev": 3.08, "below_conduction_edge_in_hse06_ev": 0.39, "above_valence_edge_in_r2scan_ev": 2.45, "notes_on_hse06": ["Here a carrier lies mainly on the film's atoms beyond the defect's first neighbours at charge 0, in a trap that the film has anyway or that the defect made."]}], "states_in_hse06": [{"charge": "+1", "unpaired_electrons": 0, "lowest_of_the_charges_tried_at_fermi_levels": "below 3.08 eV", "formation_energy_in_r2scan_ev": -0.4, "correction_included_in_hse06_ev": 0.23, "bonds_of_the_added_Li": "N at 1.89, N at 1.90, N at 1.94, N at 2.01 Å", "unpaired_electrons_tried_in_either_method": [0], "starts": {"HSE06": 1, "r²SCAN": 7}, "largest_force_ev_per_angstrom": 0.015, "relaxed_positions_of_atoms_that_moved_over_0.15_angstrom": {"Al19": [0.77, 1.7, 5.95], "Al41": [7.8, 4.62, 6.58], "Al54": [9.53, 1.85, 8.09], "N101": [9.89, 0.48, 6.75], "Li109": [9.46, 3.19, 6.33]}}, {"charge": "0", "unpaired_electrons": 1, "carriers": "some trapped elsewhere in the film", "lowest_of_the_charges_tried_at_fermi_levels": "above 3.08 eV", "formation_energy_in_r2scan_ev": 2.05, "bonds_of_the_added_Li": "N at 1.88, N at 1.92, N at 1.95, N at 2.00 Å", "shortest_new_or_shortened_unbridged_contacts_between_the_films_cations": ["Al30–Al36 at 2.80 Å"], "atoms_with_most_spin": [{"atom": "Al36", "spin": 0.29, "from_the_added_atom_angstrom": 4.9, "bonds": "N at 1.89, N at 1.91, N at 1.96, Al at 2.80 Å"}, {"atom": "Al30", "spin": 0.21, "from_the_added_atom_angstrom": 4.0, "bonds": "N at 1.88, N at 1.90, N at 1.99, N at 2.14, Al at 2.80 Å"}], "unpaired_electrons_tried_in_either_method": [1], "starts": {"HSE06": 2, "r²SCAN": 9}, "largest_force_ev_per_angstrom": 0.016, "relaxed_positions_of_atoms_that_moved_over_0.15_angstrom": {"Al18": [8.17, 1.0, 4.89], "Al19": [0.75, 1.65, 5.96], "Al31": [0.2, 9.3, 6.08], "Al36": [7.75, 0.39, 9.95], "Al41": [7.8, 4.59, 6.58], "Al54": [9.55, 1.82, 8.13], "N66": [0.98, 10.44, 4.61], "N81": [8.86, 8.3, 8.95], "N101": [9.88, 0.45, 6.81], "N102": [7.11, 0.45, 6.53], "N103": [9.52, 1.08, 9.78], "Li109": [9.46, 3.16, 6.35]}}]}